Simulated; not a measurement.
{"formula": "NaZn13", "space_group": "Fm-3c", "property": "orbital make-up of the electronic states", "method": {"name": "r²SCAN, with Löwdin's projections of the states", "program": "our DFT code", "known_error": "In our tests on 61 crystals, our DFT code and VASP agreed within 0.05 eV on a centre and 1 point on a share nine times in ten, but another choice of orbitals often changes a share by 10 to 60% of itself, and typically moves a centre by 0.1 eV, or by 0.3 for an early metal's d and 0.7 for a metal's p."}, "notes": ["Our DFT code projects the states on free atoms' orbitals, made orthogonal by Löwdin's method, and our own script averages over energy, so counts and shares are approximate.", "A shell's centre is the mean energy of the middle 80% of its filled states, over all its element's atoms, and its marks are the means around their 10% and 90% points. Its count includes its share of the bonds, so a formally empty shell has one too.", "In our tests against measurement (in arXiv:1505.05245 and arXiv:2007.11150), r²SCAN put the d states of Zn and Cd 1.6 to 3.2 eV too high.", "Energies are from the Fermi level, and states are counted down to −17 eV. A shell may have gaps between its marks, so its centre is a mean and needn't be a level. Weight in a distant band can pull a mark far out, and the centre too.", "Densities of states are of both spins, and are converged to about 5%, except beside narrow peaks and in dips. Those at the Fermi level are averaged over about 0.1 eV, so beside a steep edge they take in its tail."], "caution": "Some of these results are doubtful; see the notes after them.", "values": {"filled_shells": {"Zn 3d": {"electrons_per_atom": 10.0, "centre_eV": -7.77, "lower_mark_eV": -8.5, "upper_mark_eV": -7.2}}, "states_at_the_fermi_level_per_eV_per_atom": 0.11, "mean_states_per_eV_per_atom_in_ranges_from_the_fermi_level": {"−1.5 to 0 eV": 0.28, "−0.3 to 0 eV": 0.16, "0 to 0.3 eV": 0.096, "0 to 1.5 eV": 0.19}, "shares_at_the_fermi_level_percent": {"Zn 3d": 2, "the rest": 98}, "states_at_the_fermi_level_per_eV_per_atom_of_its_element": {"Zn 3d": 0.002}}, "structure": {"cell": {"a": 12.066}, "sites": [["Na", "8a", 0.25, 0.25, 0.25], ["Zn", "8b", 0, 0, 0], ["Zn", "96i", 0, 0.1191, 0.1805]], "relaxed_in": "r²SCAN", "starting_structure": "a measured one from the Crystallography Open Database"}, "ground_state": {"method": "r²SCAN", "program": "our DFT code", "energy_above_hull_meV_per_atom": 0, "magnetic_order": "none"}, "notes_on_the_results": {"notes": ["Within 1.5 eV of the Fermi level the density of states, per eV and atom and averaged over about 0.1 eV, is highest (0.37) at −1.05 eV. Within 1.5 eV of the Fermi level it is lowest (0.092) at +0.30 eV.", "The rest of the states lies in shells that aren't named, such as most elements' outer s, or in no orbital, as between the atoms. At the Fermi level it is so large that the named shells are a poor description. Most metals' empty p shells aren't projected on, so their neighbours' counts and shares take in part of that weight.", "The remaining notes are on the crystal's structure and ground state.", "Its volume ends 5% smaller than in the measured structure from which it began, which is beyond the usual error."]}, "run_times": {"this_property": ["Our DFT code, r²SCAN single point with density of states (28 atoms, 5×5×5 k-mesh, 10×10×10 k-mesh for the density of states): 35 s on 16 vCPUs (AMD EPYC)."]}}